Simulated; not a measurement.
{"formula": "Na4Pa3UN8", "space_group": "R-3m", "property": "relaxed structure and formation energy", "method": {"name": "r²SCAN", "program": "dft", "known_error": "On compounds of Pa to Cm in our tests, with or without rVV10, it missed over 50 measured formation enthalpies by 0.07 to 0.08 eV per atom and 147 volumes by 2.2% on average. Its competing phases and elements may have used any of our builds. Put on one zero, their energies agreed within 0.13 meV per atom in nine of ten, but about one magnetic run in fifty ended in another state."}, "notes": ["A learned potential took the relaxation's first steps, and DFT finished it. No distortion of lower symmetry was looked for, except any that an order of spins or orbitals brings, so the crystal may be unstable against one.", "The values with spin–orbit coupling rest on a further run, with no atom moved and the spins started along c. All the others leave it out. With Pa to Cm we haven't tested the coupling's effect on the formation energy against measurement, and it can differ much between functionals and between programs.", "The hull is built from a list of measured and predicted phases of these elements, in the same method. Most of those were relaxed by a learned potential and then loosely by DFT, which in a few left the potential's cell as it was.", "In our tests the cohesive energies of Th to Cm missed by up to 1 eV per atom.", "A label such as Na1 counts that element's sites, in the structure's order.", "The formation energy is relative to bcc Na, tetragonal Pa, α-U and N₂ molecules.", "Our list of phases has no other structure of this formula, so none was compared.", "Few compounds of Pa have been made, so a missing competing phase is likelier than usual.", "A partly filled 5f shell has several states in r²SCAN, and a calculation can end in one that is up to 0.1 eV per atom above the lowest, with another gap and another ranking of the magnetic orders. In our tests against measurement, r²SCAN bound U₂N₃ too strongly, by 0.12 to 0.15 eV per atom, though it had UN's formation energy right.", "The moments on uranium are the spins alone, without the orbital moment, which opposes the spin and is usually as large or larger. The real moments on uranium, and their order, may be quite different, or they may vanish.", "Protactinium and uranium have no stable isotopes, so this crystal is radioactive.", "Whether the band gap is direct is left open, since the calculated cell, of 32 atoms, is nearly 8 copies of a smaller one, whose bands it folds together. r²SCAN puts the filled 5f levels of uranium too high and the empty ones too low, so the real gap may be much wider than r²SCAN's.", "With spin–orbit coupling a gap in r²SCAN is usually too narrow, so it needn't be nearer the real one than the gap without.", "r²SCAN can choose the wrong magnetic order, or give one to a crystal that really has none."], "caution": "Some of these results are doubtful; see the notes after them.", "values": {"formation_energy_eV_per_atom": -1.394, "energy_above_hull_meV_per_atom": 0, "cohesive_energy_eV_per_atom": 5.59, "band_gap_eV": 1.22, "density_g_per_cm3": 7.63, "volume_Å3_per_atom": 15.43, "magnetic_order": "antiferromagnetic", "kind_of_order_is_decided_in_this_method": false, "net_moment_μB_per_formula_unit": 0.0, "formation_energy_with_spin_orbit_eV_per_atom": -1.422, "band_gap_with_spin_orbit_eV": 1.01, "dimensions_of_bonding": 3, "is_polar": false, "nearest_neighbours_Å": {"U–N": 2.28, "Pa–N": 2.3, "Na–N": 2.71}, "neighbours": {"Na1": "6 N at 2.73 Å [NaN₆ octahedron, angles 82 to 98°]", "Na2": "6 N (4 at 2.71 and 2 at 2.72 Å) [NaN₆ octahedron, angles 81 to 99°]", "Pa": "6 N (2 at 2.30 and 4 at 2.31 Å), 6 Na at 3.48 Å, 4 Pa at 3.56 Å and 2 U at 3.56 Å [PaN₆ octahedron, angles 78 to 102°]", "U": "6 N at 2.28 Å, 6 Na at 3.48 Å and 6 Pa at 3.56 Å [UN₆ octahedron, angles 79 to 101°]", "N1": "3 Pa at 2.30 Å and 3 Na at 2.72 Å", "N2": "1 U at 2.28 Å, 2 Pa at 2.31 Å and 3 Na (2 at 2.71 and 1 at 2.73 Å)"}, "shortest_distances_of_other_pairs_Å": {"Na–Na": 3.56}, "lowest_mixture_of_other_formulas": [{"formula": "NaPaN2", "space_group": "R-3m", "share_of_atoms": 0.75, "formation_energy_eV_per_atom": -1.435, "structure_is_from": "OQMD"}, {"formula": "NaUN2", "space_group": "R-3m", "share_of_atoms": 0.25, "formation_energy_eV_per_atom": -1.274, "structure_is_from": "Alexandria"}], "energy_above_that_mixture_meV_per_atom": 0}, "structure": {"cell": {"a": 7.12, "c": 16.874}, "sites": [["Na", "3a", 0, 0, 0], ["Na", "9e", 0.5, 0, 0], ["Pa", "9d", 0.5, 0, 0.5], ["U", "3b", 0, 0, 0.5], ["N", "6c", 0, 0, 0.2275], ["N", "18h", 0.1651, 0.8349, 0.5613]], "relaxed_in": "r²SCAN", "before_relaxation": {"source": "a calculated one from the Alexandria database", "space_group": "R-3m", "cell": {"a": 7.143, "c": 17.055}, "sites": [["Na", "3a", 0, 0, 0], ["Na", "9e", 0.5, 0, 0], ["Pa", "9d", 0.5, 0, 0.5], ["U", "3b", 0, 0, 0.5], ["N", "6c", 0, 0, 0.2265], ["N", "18h", 0.1645, 0.8355, 0.5605]]}}, "notes_on_the_results": {"notes": ["The lowest orders that were compared lie within 1 meV per magnetic atom of each other, so in this method the crystal would order only below about 10 K, if at all, unless other pairs of spins couple more strongly.", "Through its 6 N, Na1 shares edges with 6 Na and 6 Pa, and corners with 6 U. Through its 6 N, Na2 shares edges with 6 Na, 4 Pa and 2 U, and corners with 6 Pa. Through its 6 N, Pa shares edges with 6 Na, 4 Pa and 2 U, and corners with 6 Na. Through its 6 N, U shares edges with 6 Na and 6 Pa, and corners with 6 Na.", "The magnetic order is undecided, since the lowest states are too close to rank with confidence."]}, "run_times": {"relaxation_and_ground_state": ["The learned potential PET-OMat, first guess at the structure, which DFT may not use (16 atoms): 9 s on 4 vCPUs (AMD EPYC).", "r²SCAN single point, 5 runs: from 9 s (16 atoms, 3×3×3 k-mesh, light settings) to 29 s (16 atoms, 50 k-points, spin-polarised) on 4 vCPUs (Intel Xeon), summing to 94 s.", "r²SCAN single point, 5 runs (spin-polarised): from 11 s (32 atoms, 16 k-points, light settings) to 34 s (32 atoms, 108 k-points) on 16 vCPUs (AMD EPYC), summing to 82 s.", "r²SCAN relaxation (16 atoms, 50 k-points, spin-polarised, 6 steps): 45 s on 16 vCPUs (AMD EPYC).", "r²SCAN single point with band energies, 3 runs (32 atoms, spin-polarised): from 18 s (15 k-points, bands at 11 k-points) to 82 s (108 k-points, bands at 55 k-points) on 16 vCPUs (AMD EPYC), summing to 2.2 min.", "r²SCAN+SOC single point with band energies, 2 runs (32 atoms, 15 k-points): 40 s (bands at 11 k-points) and 70 s (with a search for the band edges over many further k-points) on 16 vCPUs (AMD EPYC).", "Together these used 1.8 vCPU-hours."]}}